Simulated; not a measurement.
{"formula": "Mg4AuSn2", "space_group": "Cmmm", "property": "Bader charges", "method": {"name": "r²SCAN, with Bader's analysis of the density", "program": "our DFT code", "known_error": "In our tests on over 100 crystals, our DFT code's and VASP's mean charges of an element differed by 0.01 e in the median, and by about 0.3 e at most, in perchlorates, where our DFT code's match a calculation with all the electrons."}, "notes": ["A Bader charge is not an oxidation state: in a salt it's usually smaller, and in an alloy it also counts how the atoms share the space.", "Our own script averages the atoms' charges, and gives any maximum of the density on a bond between two like atoms of a non-metal or metalloid to those atoms.", "Electrons between the atoms, as in an electride, count as an atom's unless the density has a maximum there.", "The values leave out spin–orbit coupling."], "structure": {"cell": {"a": 8.168, "b": 8.445, "c": 4.579}, "sites": [["Mg", "4e", 0.25, 0.25, 0], ["Mg", "4h", 0.1918, 0, 0.5], ["Au", "2a", 0, 0, 0], ["Sn", "4j", 0, 0.3145, 0.5]], "relaxed_in": "r²SCAN", "starting_structure": "a calculated one from the Alexandria database"}, "values": {"mean_charges_e": {"Mg": 1.5, "Au": -2.78, "Sn": -1.62}, "mean_basin_volumes_Å3": {"Mg": 7.4, "Au": 42.6, "Sn": 42.8}}, "ground_state": {"method": "r²SCAN", "program": "our DFT code", "energy_above_hull_meV_per_atom": 142, "magnetic_order": "none"}, "run_times": {"this_property": ["Our DFT code, r²SCAN single point with Bader charges (7 atoms, 600 k-points): 25 s on 4 vCPUs (Intel Xeon)."]}}